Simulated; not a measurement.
{"formula": "NbB", "space_group": "Cmcm", "property": "relaxed structure and ground state", "method": {"name": "r²SCAN0", "program": "dft", "in_general": "The crystal is relaxed with density functional theory in a plane-wave PAW code, using r²SCAN0, a hybrid of r²SCAN with a quarter of exact exchange, with spin. DFT starts from a learned potential's guess (PET-MAD or PET-OMat) where that lies near the starting structure, and from the starting structure too where the guess goes far. A few collinear magnetic orders are tried wherever a moment survives, and the relaxation keeps the starting symmetry unless such an order lowers it. All this is at 0 K, for perfectly ordered crystals, without zero-point energy, spin–orbit coupling, a Hubbard U or long-range dispersion forces. Here r²SCAN relaxes each crystal first and searches its magnetic orders. r²SCAN0 then relaxes it again on a coarser k-mesh, and its energy is corrected to the usual mesh by the change that r²SCAN shows between the two. In HSE06, where we tested it, that leaves an error of about 2 meV per atom in an insulator, and up to 20 in a metal. Where both functionals give a crystal no moments and a gap of over 0.15 eV, and r²SCAN shows that the coarser mesh displaces its structure, that is corrected in the same way."}, "notes": ["r²SCAN0 began from r²SCAN's result, and ran on a coarser k-mesh. Its energy is corrected to the usual mesh by the change that r²SCAN shows between the two, which in a metal leaves it uncertain by 5 to 20 meV per atom."], "structure": {"cell": {"a": 3.277, "b": 8.699, "c": 3.157}, "sites": [["Nb", "4c", 0, 0.1451, 0.25], ["B", "4c", 0, 0.4409, 0.25]], "relaxed_in": "r²SCAN0", "starting_structure": "a measured one from the Crystallography Open Database", "before_relaxation": {"space_group": "Cmcm", "cell": {"a": 3.298, "b": 8.724, "c": 3.166}, "sites": [["Nb", "4c", 0, 0.146, 0.25], ["B", "4c", 0, 0.444, 0.25]]}}, "values": {"volume_Å3_per_atom": 11.25, "density_g_per_cm3": 7.65, "formation_energy_eV_per_atom": -0.988, "band_gap_eV": 0.0, "magnetic_order": "none"}, "measured": ["Measured at an unlisted temperature: a = 3.298 Å, b = 8.724 Å and c = 3.166 Å (Acta Chemica Scandinavica, 1950; COD 1511254). The relaxed volume is 1.2% smaller. In the measured cell, the relaxed fractional coordinates put every atom within 0.03 Å of its measured place."], "notes_on_the_results": {"notes": ["Relaxed NbB: space group Cmcm, 4 atoms in the primitive cell, 11.25 Å³ per atom, 7.65 g/cm³", "Neighbours: Nb has 7 B (4 at 2.40, 2 at 2.42 and 1 at 2.57 Å) and 10 Nb at 2.92 to 3.28 Å. B has 2 B at 1.88 Å (114° apart) and 7 Nb (4 at 2.40, 2 at 2.42 and 1 at 2.57 Å).", "Formation energy: −0.988 eV per atom, from bcc Nb (space group Im-3m) and α-rhombohedral B (space group R-3m).", "Magnetism: no moments. No lower state with moments came from a search in r²SCAN, or from a start with high spins in r²SCAN0.", "r²SCAN had relaxed the crystal to 11.42 Å³ per atom.", "Band gap (r²SCAN0): none, so it is a metal."]}, "run_times": {"this_calculation": ["r²SCAN single point, 6 runs (4 atoms): from 2 s (600 k-points) to 12 s (672 k-points, spin-polarised, light settings) on 4 vCPUs, summing to 42 s.", "r²SCAN relaxation (4 atoms, 864 k-points, 6 steps): 23 s on 4 vCPUs (Intel Xeon).", "r²SCAN relaxation (4 atoms, 4,400 k-points, 7 steps): 23 s on 16 vCPUs (Intel Xeon).", "r²SCAN0 single point, 3 runs (4 atoms, 600 k-points): from 60 s to 2.3 min (spin-polarised) on 16 vCPUs, summing to 4.5 min.", "r²SCAN0 relaxation (4 atoms, 600 k-points, 6 steps): 3.9 min on 16 vCPUs (Intel Xeon).", "Together these used 2.4 vCPU-hours."]}}